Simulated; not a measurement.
{"formula": "Ba5Zn4Al", "space_group": "P4/mmm", "property": "optical response and colour of a metal", "method": {"name": "r²SCAN", "program": "dft", "known_error": "In our tests on 21 metals, its reflectance near 633 nm missed the measured one by 4 percentage points in the median, but by 19 to 28 in copper, TiN and AuAl₂, and in an earlier test by 38 in VN."}, "notes": ["The spectrum is that of independent particles, without local fields or spin–orbit coupling. The free electrons' damping isn't calculated, but taken as 0.1 eV. The transitions between bands are smeared by 0.1 eV, and their lifetimes, which would smooth peaks and dips, are left out.", "A reflectance is a flat surface's at normal incidence, and the colour is that of its mirror reflection in daylight. They and ε are means over polarisations. The film is free-standing and has that mean ε, and the sunlight is AM1.5G. The sphere is far smaller than the wavelength, and a value for a range is a mean over photon energy. The dip is the lowest clear local minimum from 390 to 750 nm, and its place is only rough.", "The lowest plasmon is taken as the first energy at which ε₁ rises through zero with an ε₂ under 2, or under 5 if that zero is sharp. The strongest peak of energy loss can lie far higher."], "structure": {"cell": {"a": 4.087, "c": 20.512}, "sites": [["Ba", "1a", 0, 0, 0], ["Ba", "2g", 0, 0, 0.1988], ["Ba", "2g", 0, 0, 0.3977], ["Zn", "2h", 0.5, 0.5, 0.0975], ["Zn", "2h", 0.5, 0.5, 0.2979], ["Al", "1d", 0.5, 0.5, 0.5]], "relaxed_in": "r²SCAN", "starting_structure": "a calculated one from the Alexandria database"}, "values": {"unscreened_plasma_energy_of_free_electrons_eV": 4.1, "least_unscreened_plasma_energy_over_polarisations_eV": 3.6, "polarisation_of_plasmon_and_onset": "across c", "lowest_plasmon_eV": 3.56, "interband_onset_eV": null, "width_of_clear_window_above_plasmon_eV": 0.0, "reflectance_percent": {"450 nm": 65, "550 nm": 62, "633 nm": 55, "650 nm": 55}, "permittivity_at_633_nm": {"ε1": -4.5, "ε2": 14}, "dip_in_reflectance": {"wavelength_nm": 670, "reflectance_percent": 54}, "interband_ε2": {"0.5 eV": 45, "0.75 eV": 34, "1 eV": 27, "1.25 eV": 16, "1.5 eV": 13, "2 eV": 14, "3 eV": 3.7, "5 eV": 2.9}, "plasmonic_quality_−ε1/ε2_at_633_nm": 0.32, "colour_CIELAB": {"L*": 83, "a*": -4, "b*": -3, "C*": 5}, "sunlight_absorbed_by_an_opaque_piece_percent": 36, "daylight_through_a_10_nm_film_percent": 33, "width_of_hyperbolic_range_eV": 0.0, "absorption_of_a_small_sphere_in_water_um2_per_um3": {"400 to 700 nm": 35, "700 to 1350 nm": 7.8}, "mean_interband_ε2_from_800_to_2500_nm": 26}, "ground_state": {"method": "r²SCAN", "program": "dft", "energy_above_hull_meV_per_atom": 65, "magnetic_order": "none"}, "notes_on_the_results": {"notes": ["The free electrons' plasma energy is 4.10 eV (4.3 across c and 3.6 along c). The plasmon is given for light polarised across c, where the crystal conducts best. With the transitions between bands, the lowest plasmon lies at 3.56 eV, where that polarisation's ε₁ rises through zero and ε₂, with the free electrons' part, is 2.8. With such a loss a zero counts only if its width is under a fifth of its energy, and this one's width is 0.66 eV. By axis, the lowest plasmons are: 3.56 eV across c and 3.55 eV along c.", "Up to 8 eV, the mean ε₂ of the transitions between bands has a local peak of 6.7 at 4.2 eV. For light polarised across c, the ε₂ of the transitions between bands is already over 1 at 0.3 eV, the lowest energy that is looked at, so no onset is given. It is over 1 at the plasmon, so no clear window, in which it would stay under 1, opens there.", "At 633 nm, depending on the polarisation, it reflects 57% across c and 53% along c, a contrast of 3 points by the unrounded values.", "Between 0.5 and 5 eV, a small sphere of it in water absorbs with its most prominent peak at 3.28 eV, where its cross-section for each volume is 114 μm² per μm³ and ε is −2.5 + 2.4i. By 5 eV that cross-section has risen further, to 169. The sphere's plasmon needs ε₁ near −3.5 and a small ε₂."]}, "run_times": {"this_property": ["r²SCAN single point with independent-particle optics (10 atoms, 256 k-points, 128-point k-mesh for the optics, 171 bands, k·p interpolation between the k-points): 2.8 min on 4 vCPUs (AMD EPYC)."]}}